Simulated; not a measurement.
{"formula": "C20H20S2", "space_group": "P-1", "property": "Bader charges", "method": {"name": "r²SCAN+rVV10, with Bader's analysis of the density", "program": "our DFT code", "known_error": "In our tests on over 100 crystals, our DFT code's and VASP's mean charges of an element differed by 0.01 e in the median, and by about 0.3 e at most, in perchlorates, where our DFT code's match a calculation with all the electrons."}, "notes": ["Sites are numbered by element in the order of the structure's list, and are given only where an element's atoms differ by 0.05 e or more.", "A Bader charge is not an oxidation state: in a salt it's usually smaller, and in an alloy it also counts how the atoms share the space.", "Our own script averages the atoms' charges, and gives any maximum of the density on a bond between two like atoms of a non-metal or metalloid to those atoms.", "The remaining notes are on the crystal's structure and ground state.", "In a crystal of molecules, the gap in r²SCAN+rVV10 was typically 35 to 45% narrower than by G₀W₀ in our tests."], "values": {"mean_charges_e": {"C": -0.03, "H": 0.01, "S": 0.22}, "charges_of_unlike_sites_e": {"C1": -0.01, "C2": -0.04, "C3": -0.02, "C4": 0.0, "C5": 0.04, "C6": -0.2, "C7": 0.04, "C8": 0.03, "C9": -0.01, "C10": -0.18, "H1": 0.05, "H2": -0.01, "H3": -0.01, "H4": 0.04, "H5": 0.03, "H6": 0.01, "H7": 0.01, "H8": 0.0, "H9": 0.02, "H10": 0.0}, "mean_basin_volumes_Å3": {"C": 9.8, "H": 7.2, "S": 25.0}}, "structure": {"cell": {"a": 4.493, "b": 7.198, "c": 12.607, "alpha": 77.5, "beta": 84.03, "gamma": 81.85}, "sites": [["C", "2i", 0.0312, 0.1215, 0.1352], ["C", "2i", 0.0954, 0.6859, 0.7281], ["C", "2i", 0.0877, 0.4483, 0.2167], ["C", "2i", 0.1271, 0.8496, 0.7679], ["C", "2i", 0.1491, 0.1322, 0.612], ["C", "2i", 0.2165, 0.2557, 0.0792], ["C", "2i", 0.2466, 0.4216, 0.1185], ["C", "2i", 0.3181, 0.9963, 0.7033], ["C", "2i", 0.3364, 0.2838, 0.5461], ["C", "2i", 0.4432, 0.5367, 0.0452], ["H", "2i", 0.0086, -0.0042, 0.1037], ["H", "2i", 0.0607, 0.8001, 0.3527], ["H", "2i", 0.0802, 0.0476, 0.5584], ["H", "2i", 0.1063, 0.5749, 0.248], ["H", "2i", 0.2217, 0.6644, 0.6526], ["H", "2i", 0.215, 0.3768, 0.4798], ["H", "2i", 0.3884, 0.0797, 0.7572], ["H", "2i", 0.399, 0.3739, 0.5978], ["H", "2i", 0.5246, 0.9245, 0.6681], ["H", "2i", 0.5454, 0.2167, 0.5104], ["S", "2i", 0.4305, 0.2465, 0.9562]], "relaxed_in": "r²SCAN+rVV10", "starting_structure": "a measured one from the Crystallography Open Database"}, "ground_state": {"method": "r²SCAN+rVV10", "program": "our DFT code", "energy_above_hull_meV_per_atom": 103, "magnetic_order": "none"}, "notes_on_the_results": {"notes": ["The remaining notes are on the crystal's structure and ground state.", "Its volume ends 7% smaller than in the measured structure from which it began. The calculation leaves out thermal and zero-point expansion."]}, "run_times": {"this_property": ["Our DFT code, r²SCAN+rVV10 single point with Bader charges (42 atoms, 120 k-points): 21 s on 16 vCPUs (Intel Xeon)."]}}